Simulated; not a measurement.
{"formula": "In2Po5", "space_group": "C2/m", "property": "relaxed structure and formation energy", "method": {"name": "r²SCAN+rVV10", "program": "our DFT code", "known_error": "On layered crystals in our tests, it missed measured formation enthalpies by 0.08 eV per atom and volumes by 1.9% on average."}, "notes": ["A learned potential took the relaxation's first steps, and DFT finished it. No distortion of lower symmetry was looked for, except any that an order of spins or orbitals brings, so the crystal may be unstable against one.", "The hull is built from a list of measured and predicted phases of these elements, in the same method. Most of those were relaxed by a learned potential and then loosely by DFT, which in a few left the potential's cell as it was.", "Without spin–orbit coupling, which lowers free atoms of Tl, Pb, Bi and Po, the cohesive energy is too high.", "The density takes Po's mass number as 209.", "A label such as Po1 counts that element's sites, in the structure's order.", "Nearly all the compounds of Po from which the hull is built are copies of like elements' compounds, so a missing competing phase is likelier than usual.", "Polonium has no stable isotope, so this crystal is radioactive.", "Without spin–orbit coupling, the gap in r²SCAN+rVV10 of a compound of Pb, Bi or Po can be far wider than the real one, as it is in PbTe and Bi₂Te₃.", "With spin–orbit coupling a gap in r²SCAN+rVV10 is usually too narrow, so it needn't be nearer the real one than the gap without."], "caution": "Some of these results are doubtful; see the notes after them.", "structure": {"cell": {"a": 13.767, "b": 4.483, "c": 10.175, "beta": 124.05}, "sites": [["In", "4i", 0.3825, 0, 0.597], ["Po", "2a", 0, 0, 0], ["Po", "4i", 0.1795, 0, 0.6248], ["Po", "4i", 0.3944, 0, 0.1084]], "relaxed_in": "r²SCAN+rVV10", "before_relaxation": {"source": "a guess, made by putting other elements into another crystal's structure, with its cell estimated from like compounds, by learned potentials and a fit to DFT's volumes", "space_group": "C2/m", "cell": {"a": 14.029, "b": 4.562, "c": 10.295, "beta": 124.29}, "sites": [["In", "4i", 0.3839, 0, 0.6049], ["Po", "2a", 0, 0, 0], ["Po", "4i", 0.1752, 0, 0.6141], ["Po", "4i", 0.3914, 0, 0.1021]]}}, "values": {"formation_energy_eV_per_atom": -0.21, "energy_above_hull_meV_per_atom": 0, "cohesive_energy_eV_per_atom": 2.71, "band_gap_eV": 0.57, "gap_is_direct": false, "least_direct_gap_eV": 0.76, "density_g_per_cm3": 8.14, "volume_Å3_per_atom": 37.16, "magnetic_order": "none", "formation_energy_with_spin_orbit_eV_per_atom": -0.149, "band_gap_with_spin_orbit_eV": 0.0, "states_at_fermi_level_with_spin_orbit_per_eV_per_atom": 0.004, "dimensions_of_bonding": 2, "is_polar": false, "nearest_neighbours_Å": {"In–Po": 2.85, "Po–Po": 3.19}, "neighbours": {"In": "4 Po (1 at 2.85, 2 at 2.95 and 1 at 2.96 Å) [tetrahedron, angles 99 to 119°]", "Po1": "4 Po at 3.19 Å [square]", "Po2": "3 In (2 at 2.95 and 1 at 2.96 Å)", "Po3": "1 In at 2.85 Å and 2 Po at 3.19 Å"}, "shortest_distances_of_other_pairs_Å": {"In–In": 3.76}, "lowest_mixture_of_other_formulas": [{"formula": "In7Po10", "space_group": "R32", "share_of_atoms": 0.694, "formation_energy_eV_per_atom": -0.267, "structure_is_by_analogy": true}, {"formula": "Po", "space_group": "P3_221", "share_of_atoms": 0.306, "formation_energy_eV_per_atom": -0.024, "lies_below_the_elements_reference": true, "structure_is_by_analogy": true}], "energy_above_that_mixture_meV_per_atom": -18}, "notes_on_the_results": {"notes": ["The values with spin–orbit coupling rest on a further run, with no atom moved. All the others leave it out. In our tests on six compounds, our DFT code and VASP differed by 0.01 eV per atom on average in the coupling's effect on the formation energy. The states at the Fermi level that it has with the coupling are averaged over about 0.1 eV, and the mesh of k-points doesn't resolve so few.", "With a gap as narrow as this crystal's, r²SCAN+rVV10 can put the wrong valley lowest, as it does in Ge.", "The strongest bonds, judged by their lengths, form layers, and the shortest contact between those is Po–Po at 3.98 Å.", "The formation energy is relative to fcc In and simple cubic Po.", "Another structure of this formula, one built by analogy with a form of Ga₂Te₅, in space group I4/m, lies 3 meV per atom above the crystal, which counts as a tie, and has nearly the same volume.", "The relaxed crystal is itself among the listed phases, one built by analogy with a form of Al₂Te₅.", "No moments survive from a start with parallel spins.", "The band gap is indirect, from a point near k = (0.22, 0, 0.39) to the zone-boundary point k = (1, 0, −0.5). The least direct gap lies at the zone-boundary point k = (1, 0, −0.5). Here k is in the reciprocal axes of the conventional cell.", "With spin–orbit coupling any gap is at most 0.05 eV."]}, "run_times": {"relaxation_and_ground_state": ["The learned potential PET-MAD, first guess at the structure, which DFT may not use (7 atoms): 15 s on 4 vCPUs (AMD EPYC).", "Our DFT code, r²SCAN+rVV10 single point, 2 runs (7 atoms): 46 s (48 k-points) and 57 s (45 k-points, spin-polarised) on 4 vCPUs (Intel Xeon).", "Our DFT code, r²SCAN+rVV10 relaxation, 2 runs (7 atoms): 2.7 min (180 k-points, 8 steps) and 4.0 min (81 k-points, 30 steps) on 16 vCPUs (Intel Xeon).", "Our DFT code, r²SCAN+rVV10 single point with band energies, 2 runs (7 atoms, 108 k-points): 14 s (bands at 49 k-points) and 29 s (bands at 158 k-points) on 16 vCPUs (Intel Xeon).", "Our DFT code, r²SCAN+rVV10 single point with band energies (7 atoms, 108 k-points, bands at 10 k-points): 70 s on 4 vCPUs (Intel Xeon).", "Our DFT code, r²SCAN+rVV10+SOC single point with band energies, 2 runs (7 atoms, 48 k-points): 1.8 min (bands at 13 k-points) and 12 min (with a search for the band edges over many further k-points) on 16 vCPUs (Intel Xeon).", "Our DFT code, r²SCAN+rVV10+SOC single point with density of states (7 atoms, 81 k-points, 648-point k-mesh for the density of states): 5.0 min on 16 vCPUs (Intel Xeon).", "Together these used 7.1 vCPU-hours."]}}